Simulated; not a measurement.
{"material": "Ga(010) on Si-ended La₂SiO₅(010) (X1 oxyorthosilicate structure)", "family": "metal films on oxides and halides", "design": {"metal": "Ga(010)", "substrate": "La2SiO5(010):Si"}, "interface": "Ga(010) on Si-ended La₂SiO₅(010) (X1 oxyorthosilicate structure)", "metal_structure": "α-gallium", "model": "A clean film on a clean face, at 0 K. It is strained to a common cell with at least six of its atoms to a layer, and never to a smaller one or a multiple of that, even where the two lattices match, so it usually meets the face at many different sites. The work of adhesion is the work to part them, or twice the metal's surface energy if that is less. The contact angle follows from it by the Young–Dupré equation.", "method": "r²SCAN+rVV10 with PAW at 450 eV, in the DFT code. The learned potential PET-MAD searched for the face's reconstruction and the film's placing, and DFT relaxed the lowest that it found, with the ceramic's lower half held and the film's outer layers rigid. There is no dipole correction. Each material's crystal and surface energy, and an insulator's band edges, were calculated once beforehand, and aren't among this design's timed runs.", "check_against_measurements": {"summary": "The work of adhesion was compared with published wetting, mostly read at second hand (Harding 1970, Ogino 1973, Li 1992, Gladkikh 2015, and others). Nearly all is of liquid drops, whose works were divided by 0.78, the median ratio of the liquids' measured tensions to the calculated surface energies. On 46 pairs, changes were 0.73 J/m² off, against 0.84 for predicting none, but changes of substrate alone were no better than predicting none, and Fe, Co and Ni on silica came out about 1 J/m² too low. So the least change is supported only for a change of metal. A single contact angle, fitted to all pairs, does better, at 0.60. Pairs that reacted in the laboratory were left out, though some are allowed here, such as Ti on MgO. The angle was not scored, and the height and the barrier are unchecked. Three pairs that were found later, on Y₂O₃ and BaTiO₃, were missed by 0.4 to 0.6 J/m², and leave those figures nearly as they are. Only 16 of the listed crystals were compared, so the rest are unchecked, as are films of Sb, Bi and compounds.", "properties": {"work of adhesion": {"bar": "missed, with an error in a change of 0.73 J/m² where at most 0.45 was allowed, and 73% of signs right where 80% were needed", "least_change_taken_as_resolved": "0.8 J/m²"}}, "failed": {"a work of adhesion's change between two substrates": "an error in a change of 0.68 J/m², against a bar of 0.45 and 0.60 for predicting no change"}}, "warnings": ["This face's ending names its highest atoms, or an ionic crystal's highest cation, which needn't make up its whole outer plane."], "caution": "Some of these results are doubtful; see the notes after them.", "work_of_adhesion_J_per_m2": 0.81, "work_to_part_J_per_m2": 0.81, "work_to_part_before_sides_relax_J_per_m2": 1.34, "work_to_part_by_PET_MAD_J_per_m2": 0.7, "given_back_as_sides_relax_J_per_m2": {"film": 0.14, "ceramic": 0.38}, "contact_angle_degrees": 113, "metal_surface_energy_J_per_m2": 1.32, "ceramic_surface_energy_mean_of_both_faces_J_per_m2": 1.41, "first_layer_above_highest_ceramic_atom_angstrom": 1.66, "first_layer_to_nearest_ceramic_atom": {"Ga–La": {"least_angstrom": 3.25, "mean_angstrom": 3.77, "film_atoms": 12, "film_atoms_near_the_least": 6, "near_means_within_angstrom": 0.35}, "Ga–O": {"least_angstrom": 1.95, "mean_angstrom": 2.94, "film_atoms": 12, "film_atoms_near_the_least": 4, "near_means_within_angstrom": 0.35}, "Ga–Si": {"least_angstrom": 3.1, "mean_angstrom": 3.94, "film_atoms": 12, "film_atoms_near_the_least": 4, "near_means_within_angstrom": 0.35}}, "in_the_top_angstrom_of_a_cell_of_the_bare_face": "4 O and 1 Si", "area_angstrom2": 123.8, "film_principal_strains": [0.0352, -0.0047], "angle_as_laid_between_film_shortest_in_plane_bond_and_face_shortest_repeat_degrees": 15.5, "k_mesh": [3, 2, 1], "electron_barrier_with_HSE06_edges_eV": 2.14, "ceramic_HSE06_gap_on_its_mesh_eV": 6.28, "barrier_range_over_the_middle_atoms_eV": 0.66, "barrier_definition": "The bulk's HSE06 conduction edge, lined up on the electrostatic potential at the slab's middle atoms, less the slab's r²SCAN+rVV10 Fermi level. The range is the span of those atoms' line-ups. That span is between single sites of a thin, relaxed slab, and isn't the mean's error. In 173 test designs the innermost atoms alone moved the mean by at most about 0.25 eV.", "bulk_HSE06_and_r2SCAN_edges_seconds_on_16_CPUs": 377, "crystals": ["La₂SiO₅ is indexed in P21/c, with a = 9.288 Å, b = 7.463 Å, c = 7.031 Å, β = 108.5°, as DFT relaxed it. It started from the Materials Project's entry mp-5152, which PET-MAD relaxed first.", "Ga is indexed in Cmce, with a = 4.461 Å, b = 7.564 Å, c = 4.491 Å, as DFT relaxed it."], "structure_relaxed_by_PET_MAD": {"cell_angstrom": [[-2.953, 8.806, 0.0], [-14.063, 0.0, 0.0], [0.0, 0.0, 36.253]], "elements": ["La", "La", "O", "O", "O", "O", "La", "La", "O", "O", "O", "O", "La", "La", "O", "O", "O", "O", "La", "La", "Si", "Si", "O", "O", "O", "O", "O", "O", "O", "O", "Si", "Si", "La", "La", "O", "O", "O", "O", "La", "La", "O", "O", "O", "O", "La", "La", "O", "O", "O", "O", "La", "La", "Si", "Si", "O", "O", "O", "O", "O", "O", "O", "O", "Si", "Si", "La", "La", "O", "O", "O", "O", "La", "La", "O", "O", "O", "O", "La", "La", "O", "O", "O", "O", "La", "La", "Si", "Si", "O", "O", "O", "O", "O", "O", "O", "O", "Si", "Si", "La", "La", "O", "O", "O", "O", "La", "La", "O", "O", "O", "O", "La", "La", "O", "O", "O", "O", "La", "La", "Si", "Si", "O", "O", "O", "O", "O", "O", "O", "O", "Si", "Si", "Ga", "Ga", "Ga", "Ga", "Ga", "Ga", "Ga", "Ga", "Ga", "Ga", "Ga", "Ga", "Ga", "Ga", "Ga", "Ga", "Ga", "Ga", "Ga", "Ga", "Ga", "Ga", "Ga", "Ga", "Ga", "Ga", "Ga", "Ga", "Ga", "Ga", "Ga", "Ga", "Ga", "Ga", "Ga", "Ga", "Ga", "Ga", "Ga", "Ga", "Ga", "Ga", "Ga", "Ga", "Ga", "Ga", "Ga", "Ga", "Ga", "Ga", "Ga", "Ga", "Ga", "Ga", "Ga", "Ga", "Ga", "Ga", "Ga", "Ga", "Ga", "Ga", "Ga", "Ga", "Ga", "Ga", "Ga", "Ga", "Ga", "Ga", "Ga", "Ga"], "positions_angstrom": [[-6.801, 4.058, 5.5], [-13.832, 4.058, 5.5], [-4.48, 3.244, 5.532], [-11.511, 3.244, 5.532], [-15.733, 5.214, 5.526], [-8.702, 5.214, 5.526], [-4.678, 1.111, 5.811], [-11.709, 1.111, 5.811], [-5.837, 8.275, 6.487], [-12.868, 8.275, 6.487], [-6.888, 1.628, 5.527], [-13.919, 1.628, 5.527], [-1.074, 1.136, 7.429], [-8.105, 1.136, 7.429], [-5.528, 5.578, 7.096], [-12.559, 5.578, 7.096], [-7.852, 3.433, 7.473], [-14.883, 3.433, 7.473], [-3.097, 4.529, 7.015], [-10.128, 4.529, 7.015], [-5.576, 7.134, 7.601], [-12.607, 7.134, 7.601], [-3.28, 1.999, 7.805], [-10.312, 1.999, 7.805], [-5.646, 1.006, 8.055], [-12.678, 1.006, 8.055], [-4.171, 7.541, 8.376], [-11.202, 7.541, 8.376], [-6.714, 7.122, 8.813], [-13.745, 7.122, 8.813], [-4.465, 1.809, 8.922], [-11.496, 1.809, 8.922], [-6.926, 4.657, 9.191], [-13.957, 4.657, 9.191], [-2.157, 5.478, 9.228], [-9.189, 5.478, 9.228], [-4.848, 3.332, 9.354], [-11.879, 3.332, 9.354], [-8.979, 7.829, 9.542], [-16.01, 7.829, 9.542], [-0.716, 0.836, 10.131], [-7.747, 0.836, 10.131], [-4.158, 0.88, 10.206], [-11.19, 0.88, 10.206], [-5.475, 7.848, 10.911], [-12.507, 7.848, 10.911], [-8.116, 3.371, 11.02], [-15.148, 3.371, 11.02], [-5.642, 5.478, 11.103], [-12.673, 5.478, 11.103], [-3.41, 4.504, 10.999], [-10.441, 4.504, 10.999], [-0.902, 1.794, 11.424], [-7.934, 1.794, 11.424], [-3.276, 7.014, 11.508], [-10.307, 7.014, 11.508], [-7.834, 7.628, 11.762], [-14.865, 7.628, 11.762], [-2.159, 1.211, 12.289], [-9.19, 1.211, 12.289], [-6.705, 1.808, 12.521], [-13.736, 1.808, 12.521], [-9.089, 7.032, 12.609], [-16.12, 7.032, 12.609], [-6.552, 4.324, 12.98], [-13.591, 4.323, 12.975], [-4.308, 3.39, 12.969], [-11.338, 3.392, 12.963], [-1.859, 5.491, 13.084], [-8.891, 5.492, 13.086], [-4.495, 1.023, 13.051], [-11.525, 1.024, 13.043], [-5.844, 7.902, 13.837], [-12.891, 7.894, 13.845], [-9.339, 8.031, 13.846], [-16.378, 8.02, 13.85], [-1.01, 1.087, 14.664], [-8.037, 1.08, 14.68], [-5.182, 5.449, 14.781], [-12.254, 5.428, 14.786], [-7.765, 3.456, 14.876], [-14.806, 3.457, 14.869], [-3.029, 4.19, 14.861], [-10.058, 4.192, 14.845], [-5.504, 7.013, 15.131], [-12.544, 6.998, 15.131], [-3.248, 1.714, 15.236], [-10.279, 1.715, 15.229], [-5.732, 1.272, 15.501], [-12.765, 1.262, 15.456], [-4.308, 7.746, 15.975], [-11.322, 7.691, 15.959], [-6.736, 6.878, 16.201], [-13.755, 6.898, 16.236], [-4.438, 1.734, 16.348], [-11.488, 1.732, 16.319], [-6.688, 4.535, 16.91], [-13.75, 4.531, 16.901], [-2.101, 5.314, 16.772], [-9.152, 5.31, 16.756], [-4.445, 3.244, 16.92], [-11.513, 3.24, 16.888], [-8.938, 7.544, 16.217], [-15.976, 7.545, 16.216], [-15.236, 1.343, 17.432], [-8.243, 1.245, 17.387], [-4.311, 0.569, 17.542], [-11.392, 0.589, 17.531], [-5.094, 8.081, 18.457], [-12.162, 8.034, 18.426], [-8.042, 3.548, 18.64], [-15.014, 3.634, 18.757], [-5.034, 5.791, 18.151], [-12.122, 5.728, 18.242], [-3.248, 4.612, 18.749], [-10.294, 4.536, 18.686], [-14.749, 2.049, 18.806], [-7.734, 1.975, 18.743], [-2.439, 8.067, 18.46], [-9.416, 8.031, 18.464], [-7.33, 8.739, 20.024], [-14.325, 8.623, 19.932], [-1.395, 1.22, 20.014], [-8.373, 1.126, 19.976], [-6.088, 1.828, 18.925], [-13.107, 1.835, 19.036], [-5.387, 0.362, 18.864], [-12.439, 0.364, 18.872], [-11.896, 7.184, 21.632], [-13.602, 11.939, 21.632], [-18.235, 10.44, 21.891], [-16.247, 6.01, 21.545], [-21.752, 9.117, 21.905], [-23.298, 13.364, 21.34], [-14.512, 8.093, 21.786], [-16.159, 12.398, 22.325], [-20.884, 11.665, 21.476], [-18.822, 6.735, 21.494], [-24.824, 9.645, 21.82], [-22.977, 5.355, 21.505], [-11.221, 5.263, 23.179], [-12.937, 9.74, 23.176], [-17.055, 8.047, 23.087], [-18.75, 12.681, 23.145], [-21.138, 6.592, 23.089], [-22.889, 11.214, 23.156], [-13.912, 5.961, 23.188], [-15.513, 10.144, 23.235], [-19.6, 8.782, 23.265], [-21.222, 13.606, 23.19], [-23.688, 7.552, 23.112], [-25.394, 12.057, 23.107], [-14.228, 6.797, 25.546], [-15.704, 11.2, 25.546], [-19.899, 9.733, 25.546], [-18.423, 5.33, 25.546], [-24.095, 8.265, 25.546], [-25.571, 12.668, 25.546], [-12.617, 8.984, 25.546], [-14.093, 13.387, 25.546], [-18.289, 11.919, 25.546], [-16.813, 7.516, 25.546], [-22.484, 10.452, 25.546], [-21.008, 6.049, 25.546], [-16.442, 13.402, 26.971], [-14.966, 8.999, 26.971], [-19.161, 7.531, 26.971], [-20.638, 11.934, 26.971], [-23.357, 6.064, 26.971], [-24.833, 10.467, 26.971], [-11.879, 6.783, 26.971], [-13.355, 11.186, 26.971], [-17.551, 9.718, 26.971], [-16.074, 5.315, 26.971], [-21.746, 8.25, 26.971], [-23.222, 12.653, 26.971], [-12.13, 7.531, 29.328], [-13.606, 11.934, 29.328], [-17.802, 10.467, 29.328], [-16.325, 6.064, 29.328], [-21.997, 8.999, 29.328], [-23.474, 13.402, 29.328], [-14.715, 8.25, 29.328], [-16.191, 12.653, 29.328], [-20.387, 11.186, 29.328], [-18.91, 6.783, 29.328], [-24.582, 9.718, 29.328], [-23.106, 5.315, 29.328], [-11.392, 5.33, 30.753], [-12.868, 9.733, 30.753], [-17.064, 8.265, 30.753], [-18.54, 12.668, 30.753], [-21.259, 6.797, 30.753], [-22.735, 11.2, 30.753], [-13.977, 6.049, 30.753], [-15.453, 10.452, 30.753], [-19.648, 8.984, 30.753], [-21.125, 13.387, 30.753], [-23.844, 7.516, 30.753], [-25.32, 11.919, 30.753]]}, "structure_relaxed_by_DFT": {"cell_angstrom": [[-2.953, 8.806, 0.0], [-14.063, 0.0, 0.0], [0.0, 0.0, 36.253]], "elements": ["La", "La", "O", "O", "O", "O", "La", "La", "O", "O", "O", "O", "La", "La", "O", "O", "O", "O", "La", "La", "Si", "Si", "O", "O", "O", "O", "O", "O", "O", "O", "Si", "Si", "La", "La", "O", "O", "O", "O", "La", "La", "O", "O", "O", "O", "La", "La", "O", "O", "O", "O", "La", "La", "Si", "Si", "O", "O", "O", "O", "O", "O", "O", "O", "Si", "Si", "La", "La", "O", "O", "O", "O", "La", "La", "O", "O", "O", "O", "La", "La", "O", "O", "O", "O", "La", "La", "Si", "Si", "O", "O", "O", "O", "O", "O", "O", "O", "Si", "Si", "La", "La", "O", "O", "O", "O", "La", "La", "O", "O", "O", "O", "La", "La", "O", "O", "O", "O", "La", "La", "Si", "Si", "O", "O", "O", "O", "O", "O", "O", "O", "Si", "Si", "Ga", "Ga", "Ga", "Ga", "Ga", "Ga", "Ga", "Ga", "Ga", "Ga", "Ga", "Ga", "Ga", "Ga", "Ga", "Ga", "Ga", "Ga", "Ga", "Ga", "Ga", "Ga", "Ga", "Ga", "Ga", "Ga", "Ga", "Ga", "Ga", "Ga", "Ga", "Ga", "Ga", "Ga", "Ga", "Ga", "Ga", "Ga", "Ga", "Ga", "Ga", "Ga", "Ga", "Ga", "Ga", "Ga", "Ga", "Ga", "Ga", "Ga", "Ga", "Ga", "Ga", "Ga", "Ga", "Ga", "Ga", "Ga", "Ga", "Ga", "Ga", "Ga", "Ga", "Ga", "Ga", "Ga", "Ga", "Ga", "Ga", "Ga", "Ga", "Ga"], "positions_angstrom": [[-6.801, 4.058, 5.5], [-13.832, 4.058, 5.5], [-4.48, 3.244, 5.532], [-11.511, 3.244, 5.532], [-15.733, 5.214, 5.526], [-8.702, 5.214, 5.526], [-4.678, 1.111, 5.811], [-11.709, 1.111, 5.811], [-5.837, 8.275, 6.487], [-12.868, 8.275, 6.487], [-6.888, 1.628, 5.527], [-13.919, 1.628, 5.527], [-1.074, 1.136, 7.429], [-8.105, 1.136, 7.429], [-5.528, 5.578, 7.096], [-12.559, 5.578, 7.096], [-7.852, 3.433, 7.473], [-14.883, 3.433, 7.473], [-3.097, 4.529, 7.015], [-10.128, 4.529, 7.015], [-5.576, 7.134, 7.601], [-12.607, 7.134, 7.601], [-3.28, 1.999, 7.805], [-10.312, 1.999, 7.805], [-5.646, 1.006, 8.055], [-12.678, 1.006, 8.055], [-4.171, 7.541, 8.376], [-11.202, 7.541, 8.376], [-6.714, 7.122, 8.813], [-13.745, 7.122, 8.813], [-4.465, 1.809, 8.922], [-11.496, 1.809, 8.922], [-6.926, 4.657, 9.191], [-13.957, 4.657, 9.191], [-2.157, 5.478, 9.228], [-9.189, 5.478, 9.228], [-4.848, 3.332, 9.354], [-11.879, 3.332, 9.354], [-8.979, 7.829, 9.542], [-16.01, 7.829, 9.542], [-0.716, 0.836, 10.131], [-7.747, 0.836, 10.131], [-4.158, 0.88, 10.206], [-11.19, 0.88, 10.206], [-5.475, 7.848, 10.911], [-12.507, 7.848, 10.911], [-8.116, 3.371, 11.02], [-15.148, 3.371, 11.02], [-5.642, 5.478, 11.103], [-12.673, 5.478, 11.103], [-3.41, 4.504, 10.999], [-10.441, 4.504, 10.999], [-0.902, 1.794, 11.424], [-7.934, 1.794, 11.424], [-3.276, 7.014, 11.508], [-10.307, 7.014, 11.508], [-7.834, 7.628, 11.762], [-14.865, 7.628, 11.762], [-2.159, 1.211, 12.289], [-9.19, 1.211, 12.289], [-6.705, 1.808, 12.521], [-13.736, 1.808, 12.521], [-9.089, 7.032, 12.609], [-16.12, 7.032, 12.609], [-6.563, 4.315, 12.972], [-13.604, 4.314, 12.971], [-4.304, 3.392, 12.94], [-11.337, 3.396, 12.935], [-1.864, 5.486, 13.081], [-8.895, 5.485, 13.076], [-4.499, 1.019, 13.063], [-11.532, 1.02, 13.059], [-5.811, 7.901, 13.764], [-12.879, 7.892, 13.791], [-9.325, 8.034, 13.846], [-16.356, 8.029, 13.852], [-1.021, 1.085, 14.66], [-8.052, 1.077, 14.671], [-5.187, 5.436, 14.737], [-12.267, 5.412, 14.749], [-7.782, 3.465, 14.864], [-14.822, 3.467, 14.865], [-3.042, 4.191, 14.869], [-10.073, 4.201, 14.851], [-5.511, 7.009, 15.07], [-12.56, 6.989, 15.083], [-3.261, 1.715, 15.226], [-10.295, 1.728, 15.216], [-5.741, 1.276, 15.453], [-12.779, 1.281, 15.438], [-4.326, 7.74, 15.933], [-11.338, 7.676, 15.918], [-6.774, 6.877, 16.103], [-13.784, 6.892, 16.173], [-4.463, 1.731, 16.33], [-11.505, 1.75, 16.31], [-6.706, 4.554, 16.879], [-13.763, 4.54, 16.908], [-2.11, 5.323, 16.758], [-9.15, 5.335, 16.731], [-4.487, 3.239, 16.907], [-11.525, 3.259, 16.887], [-8.956, 7.572, 16.216], [-15.993, 7.554, 16.216], [-15.245, 1.325, 17.386], [-8.201, 1.206, 17.321], [-4.353, 0.547, 17.508], [-11.404, 0.587, 17.502], [-5.116, 8.094, 18.438], [-12.204, 8.054, 18.392], [-8.064, 3.521, 18.576], [-15.05, 3.613, 18.726], [-5.065, 5.807, 18.092], [-12.168, 5.753, 18.223], [-3.276, 4.632, 18.738], [-10.281, 4.639, 18.683], [-14.766, 2.029, 18.765], [-7.746, 1.95, 18.691], [-2.434, 8.065, 18.459], [-9.42, 7.985, 18.487], [-7.299, 8.72, 19.988], [-14.307, 8.66, 19.907], [-1.386, 1.18, 19.975], [-8.422, 1.109, 19.907], [-6.107, 1.795, 18.936], [-13.121, 1.842, 18.997], [-5.398, 0.334, 18.86], [-12.439, 0.374, 18.854], [-11.899, 7.186, 21.613], [-13.544, 11.904, 21.568], [-18.153, 10.446, 21.85], [-16.237, 6.04, 21.512], [-21.774, 9.054, 21.887], [-23.3, 13.348, 21.237], [-14.469, 8.052, 21.75], [-16.125, 12.34, 22.238], [-20.772, 11.549, 21.468], [-18.775, 6.696, 21.427], [-24.811, 9.584, 21.738], [-22.894, 5.285, 21.518], [-11.178, 5.24, 23.11], [-12.917, 9.725, 23.126], [-17.084, 8.078, 23.04], [-18.733, 12.693, 23.093], [-21.052, 6.59, 23.043], [-22.889, 11.187, 23.089], [-13.862, 5.9, 23.152], [-15.498, 10.09, 23.19], [-19.606, 8.843, 23.195], [-21.22, 13.547, 23.143], [-23.627, 7.499, 23.079], [-25.354, 11.967, 23.085], [-14.23, 6.8, 25.506], [-15.706, 11.203, 25.506], [-19.902, 9.735, 25.506], [-18.425, 5.332, 25.506], [-24.097, 8.267, 25.506], [-25.573, 12.67, 25.506], [-12.619, 8.986, 25.506], [-14.096, 13.389, 25.506], [-18.291, 11.922, 25.506], [-16.815, 7.519, 25.506], [-22.486, 10.454, 25.506], [-21.01, 6.051, 25.506], [-16.444, 13.404, 26.931], [-14.968, 9.001, 26.931], [-19.164, 7.534, 26.931], [-20.64, 11.936, 26.931], [-23.359, 6.066, 26.931], [-24.835, 10.469, 26.931], [-11.881, 6.785, 26.931], [-13.358, 11.188, 26.931], [-17.553, 9.72, 26.931], [-16.077, 5.317, 26.931], [-21.748, 8.252, 26.931], [-23.225, 12.656, 26.931], [-12.132, 7.534, 29.288], [-13.608, 11.936, 29.288], [-17.804, 10.469, 29.288], [-16.328, 6.066, 29.288], [-21.999, 9.001, 29.288], [-23.476, 13.404, 29.288], [-14.717, 8.252, 29.288], [-16.193, 12.656, 29.288], [-20.389, 11.188, 29.288], [-18.912, 6.785, 29.288], [-24.584, 9.72, 29.288], [-23.108, 5.317, 29.288], [-11.394, 5.332, 30.713], [-12.87, 9.735, 30.713], [-17.066, 8.267, 30.713], [-18.542, 12.67, 30.713], [-21.261, 6.8, 30.713], [-22.738, 11.203, 30.713], [-13.979, 6.051, 30.713], [-15.455, 10.454, 30.713], [-19.651, 8.986, 30.713], [-21.127, 13.389, 30.713], [-23.846, 7.519, 30.713], [-25.322, 11.922, 30.713]]}, "notes_on_the_results": {"warnings": ["The ceramic's top, from which the height is taken, is at its highest O, and 0.23 Å above the bare face's. Of the atoms in its outer 1 Å, 4 of 8 O have risen by 0.15 to 0.85 Å, 4 of 8 O have sunk by 0.19 to 0.51 Å and 2 of 3 Si have sunk by 0.11 to 0.12 Å. The rest have kept their heights within 0.1 Å.", "Ga(010) is a costly face of α-Ga (1.32 J/m², against 0.75 for (100) by the same method), so it overstates how strongly gallium can hold."]}, "run_times": ["search of a film's placings with PET-MAD (200 atoms): 192 s on 16 vCPUs (AMD EPYC).", "r²SCAN+rVV10 relaxation of a slab, 6 runs (72 to 200 atoms): 104 to 2,425 s each on 16 vCPUs (AMD EPYC, Intel Xeon).", "r²SCAN+rVV10 levels of a slab (200 atoms): 160 s on 16 vCPUs (AMD EPYC)."]}